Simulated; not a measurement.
{"formula": "SrPd2", "space_group": "Fd-3m", "property": "surface energy and work function", "of": {"face": "(1 1 0)", "termination": "half a plane of Pd, with SrPd at 1.39 Å beneath it as cut"}, "method": {"name": "r²SCAN on a slab", "program": "dft", "known_error": "In our r²SCAN tests, work functions were 0.2 eV too low on average and up to 0.7 (37 faces of 16 crystals), and five elements' mean surface energies within 21% of measurement; compounds' are untested."}, "notes": ["The surface stress is rough: in our test on one face of a metal, it went from 0.8 to 1.9 N/m with the mesh and the thickness.", "The cut leaves half of one plane on each side, and a face that ends in a whole plane can have very different values.", "The cut breaks 32.1 Sr–Pd (3.26 Å), 13.7 Pd–Pd (2.78 Å) and 4.6 Sr–Sr (3.40 Å) bonds per nm², for the two new faces together.", "The slab is bare and stoichiometric. A learned potential (PET-OMat) chose its cut and starting positions, from which r²SCAN relaxed it. A reconstruction may have been missed, and no other thickness was tried."], "structure": {"origin_choice": 2, "cell": {"a": 7.857}, "sites": [["Sr", "8a", 0.125, 0.125, 0.125], ["Pd", "16d", 0.5, 0.5, 0.5]], "relaxed_in": "r²SCAN", "starting_structure": "a measured one from the Crystallography Open Database", "slab": {"atoms": 30, "thickness_A": 13.9, "surface_cell": {"a": 5.56, "b": 7.86, "gamma": 90.0}}}, "values": {"surface_energy_J_per_m2": 1.16, "work_function_eV": 3.43, "tensile_surface_stress_averaged_over_directions_N_per_m": 0.9, "outer_atoms_move_out_from_slab_middle_A": {"Pd": -0.21}}, "ground_state": {"method": "r²SCAN", "program": "dft", "energy_above_hull_meV_per_atom": 0, "magnetic_order": "none"}, "notes_on_the_results": {"notes": ["Another cut of this face gives 1.2 J/m², as the mean of its two sides."]}, "run_times": {"this_property": ["The learned potential PET-OMat, first guess at the structure, which DFT may not use (6 atoms): 11 s on 4 vCPUs (Intel Xeon).", "The learned potential PET-OMat, screening and relaxations of candidate slabs, 3 runs (at most 112 atoms): from 34 s (1 face) to 2.2 min (7 faces) on 16 vCPUs, summing to 3.5 min.", "r²SCAN relaxation in a fixed cell, 7 runs (cell with vacuum): from 23 s (18 atoms, 49 k-points, 4 steps) to 83 s (30 atoms, 35 k-points, 4 steps) on 16 vCPUs (AMD EPYC), summing to 5.9 min.", "r²SCAN single point, 10 runs: from 24 s (18 atoms, 100 k-points, cell with vacuum) to 1.7 min (30 atoms, 70 k-points, cell with vacuum) on 16 vCPUs (AMD EPYC), summing to 9.5 min.", "r²SCAN single point, 3 runs (6 atoms): from 52 s (1,500 k-points) to 99 s (1,680 k-points) on 4 vCPUs (AMD EPYC), summing to 3.5 min.", "Together these used 5.3 vCPU-hours.", "These runs were for 7 cuts of its faces together."]}}